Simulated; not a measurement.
{"formula": "Y3Mg3RhCuZn", "space_group": "P-6", "property": "surface energy and work function", "of": {"face": "(1 1 -2 0)", "terminations": ["2 Mg, with RhCuZn at 0.92 Å beneath it as cut", "Mg, with Y at 0.15 Å beneath it as cut"]}, "method": {"name": "r²SCAN on a slab", "program": "dft", "known_error": "In our r²SCAN tests, work functions were 0.2 eV too low on average and up to 0.7 (37 faces of 16 crystals), and five elements' mean surface energies within 21% of measurement; compounds' are untested."}, "notes": ["The surface stress is rough: in our test on one face of a metal, it went from 0.8 to 1.9 N/m with the mesh and the thickness.", "The cut breaks 19.5 Y–Mg (3.26 to 3.40 Å), 3.9 Mg–Rh (2.95 Å), 3.9 Mg–Zn (2.90 Å), 3.9 Y–Rh (2.91 Å), 3.9 Y–Zn (3.11 Å) and 1.9 Y–Cu (3.13 Å) bonds per nm², for the two new faces together.", "The slab's two sides differ, so its energy and stress are their means, and any pair of numbers is in the order of the terminations.", "The slab is bare and stoichiometric. A learned potential (PET-OMat) chose its cut and starting positions, from which r²SCAN relaxed it, with its middle held. A reconstruction may have been missed, and no other thickness was tried."], "structure": {"cell": {"a": 7.565, "c": 3.919}, "sites": [["Y", "3j", 0.3125, 0.0701, 0], ["Mg", "3k", 0.0887, 0.6617, 0.5], ["Rh", "1b", 0, 0, 0.5], ["Cu", "1c", "1/3", "2/3", 0], ["Zn", "1f", "2/3", "1/3", 0.5]], "relaxed_in": "r²SCAN", "starting_structure": "a calculated one from the Open Quantum Materials Database", "slab": {"atoms": 27, "thickness_A": 11.3, "surface_cell": {"a": 3.92, "b": 13.1, "gamma": 90.0}}}, "values": {"mean_surface_energy_J_per_m2": 1.13, "work_function_eV": [3.47, 3.17], "mean_tensile_surface_stress_averaged_over_directions_N_per_m": 0.9, "outer_atoms_move_out_from_slab_middle_A": [{"Mg": -0.02}, {"Mg": -0.03}]}, "ground_state": {"method": "r²SCAN", "program": "dft", "energy_above_hull_meV_per_atom": 0, "magnetic_order": "none"}, "notes_on_the_results": {"notes": ["Another cut of this face gives 1.17 J/m², as the mean of its two sides."]}, "run_times": {"this_property": ["The learned potential PET-OMat, first guess at the structure, which DFT may not use (9 atoms): 8 s on 4 vCPUs (Intel Xeon).", "The learned potential PET-OMat, screening and relaxations of candidate slabs, 3 runs (at most 112 atoms): from 26 s (1 face) to 5.3 min (12 faces) on 16 vCPUs, summing to 6.8 min.", "r²SCAN relaxation in a fixed cell, 5 runs (cell with vacuum): from 20 s (27 atoms, 25 k-points, 5 steps) to 60 s (18 atoms, 50 k-points, 4 steps) on 16 vCPUs, summing to 3.8 min.", "r²SCAN single point, 9 runs: from 10 s (9 atoms, 1,088 k-points) to 98 s (27 atoms, 70 k-points, cell with vacuum) on 16 vCPUs, summing to 6.8 min.", "Together these used 4.6 vCPU-hours.", "These runs were for 5 cuts of its faces together."]}}